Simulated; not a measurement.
{"formula": "NaYPu2S4", "space_group": "P2/m", "property": "relaxed structure and formation energy", "method": {"name": "r²SCAN", "program": "dft", "known_error": "On compounds of Pa to Cm in our tests, with or without rVV10, it missed over 50 measured formation enthalpies by 0.07 to 0.08 eV per atom and 147 volumes by 2.2% on average."}, "notes": ["A learned potential took the relaxation's first steps, and DFT finished it. No distortion of lower symmetry was looked for, except any that an order of spins or orbitals brings, so the crystal may be unstable against one.", "The hull is built from a list of measured and predicted phases of these elements, in the same method. Most of those were relaxed by a learned potential and then loosely by DFT, which in a few left the potential's cell as it was.", "In our tests the cohesive energies of 22 transition metals missed by 0.4 eV per atom on average, and a compound carries its elements' errors in proportion.", "In our tests the cohesive energies of Th to Cm missed by up to 1 eV per atom.", "The density takes Pu's mass number as 244.", "The states at the Fermi level are averaged over about 0.1 eV.", "A label such as Pu1 counts that element's sites, in the structure's order.", "The formation energy is relative to bcc Na, hcp Y (ferromagnetic in r²SCAN, unlike the real metal; the moments lower that metal by about 40 meV per Y atom), distorted δ-Pu (not its usual form, antiferromagnetic in r²SCAN, unlike the real metal) and orthorhombic S₈.", "Our list of phases has no other structure of this formula, so none was compared.", "A partly filled 5f shell has several states in r²SCAN, and a calculation can end in one that is up to 0.1 eV per atom above the lowest, with another gap and another ranking of the magnetic orders. In our tests, r²SCAN's volumes for metals with moments on plutonium ran from 6% too small to 10% too large.", "The moments on plutonium are the spins alone, without the orbital moment, which opposes the spin and is usually as large or larger. The real moments on plutonium, and their order, may be quite different, and in many such metals they vanish. With five 5f electrons plutonium's real moment is about 1 μB at most, and with six it is zero, so a larger spin here doesn't mean a larger real moment.", "Plutonium has no stable isotope, so this crystal is radioactive.", "DFT can miss strong correlation in the 5f bands of plutonium, so the real states at the Fermi level may be quite different.", "r²SCAN can give a metal moments that are too large, or that the real one lacks, and can choose the wrong order."], "values": {"formation_energy_eV_per_atom": -2.119, "energy_above_hull_meV_per_atom": 46, "cohesive_energy_eV_per_atom": 5.06, "band_gap_eV": 0.0, "states_at_fermi_level_per_eV_per_atom": 0.33, "unenhanced_sommerfeld_coefficient_mJ_per_K2_per_mol_of_atoms": 0.78, "density_g_per_cm3": 6.76, "volume_Å3_per_atom": 22.35, "magnetic_order": "antiferromagnetic", "kind_of_order_is_decided_in_this_method": true, "net_moment_μB_per_formula_unit": 0.0, "formation_energy_with_spin_orbit_eV_per_atom": -2.086, "band_gap_with_spin_orbit_eV": 0.0, "states_at_fermi_level_with_spin_orbit_per_eV_per_atom": null, "dimensions_of_bonding": 3, "is_polar": false, "nearest_neighbours_Å": {"Y–S": 2.76, "Na–S": 2.8, "Pu–S": 2.81}, "neighbours": {"Na": "6 S (2 at 2.80 and 4 at 2.83 Å) [NaS₆ octahedron]", "Y": "6 S (2 at 2.76 and 4 at 2.78 Å) [YS₆ octahedron]", "Pu1": "6 S at 2.86 Å [PuS₆ octahedron]", "Pu2": "6 S (4 at 2.81 and 2 at 2.82 Å) [PuS₆ octahedron]", "S1": "2 Y at 2.78 Å, 1 Na at 2.80 Å and 3 Pu (1 at 2.82 and 2 at 2.86 Å)", "S2": "1 Y at 2.76 Å, 3 Pu (2 at 2.81 and 1 at 2.86 Å) and 2 Na at 2.83 Å"}, "shortest_distances_of_other_pairs_Å": {"Na–Na": 3.96, "Y–Y": 3.96, "Pu–Pu": 3.96, "Na–Y": 3.96}, "lowest_mixture_of_other_formulas": [{"formula": "PuS", "space_group": "R-3m", "share_of_atoms": 0.5, "formation_energy_eV_per_atom": -2.183, "structure_is_from": "the Materials Project"}, {"formula": "NaYS2", "space_group": "R-3m", "share_of_atoms": 0.5, "formation_energy_eV_per_atom": -2.146, "structure_is_from": "the Materials Project"}], "energy_above_that_mixture_meV_per_atom": 46}, "structure": {"cell": {"a": 6.959, "b": 3.959, "c": 6.858, "beta": 108.88}, "sites": [["Na", "1a", 0, 0, 0], ["Y", "1f", 0, 0.5, 0.5], ["Pu", "1e", 0.5, 0.5, 0], ["Pu", "1g", 0.5, 0, 0.5], ["S", "2m", 0.2421, 0, 0.7434], ["S", "2n", 0.2473, 0.5, 0.2558]], "relaxed_in": "r²SCAN", "before_relaxation": {"source": "a calculated one from the Alexandria database", "space_group": "P2/m", "cell": {"a": 6.861, "b": 3.98, "c": 6.911, "beta": 109.43}, "sites": [["Na", "1a", 0, 0, 0], ["Y", "1f", 0, 0.5, 0.5], ["Pu", "1e", 0.5, 0.5, 0], ["Pu", "1g", 0.5, 0, 0.5], ["S", "2m", 0.249, 0, 0.7459], ["S", "2n", 0.2543, 0.5, 0.2582]]}}, "notes_on_the_results": {"notes": ["The values with spin–orbit coupling rest on a further run, with no atom moved and the spins started along c. All the others leave it out. With Pa to Cm we haven't tested the coupling's effect on the formation energy against measurement, and it can differ much between functionals and between programs. The states vary steeply with energy near the Fermi level, so their average can be far from the density at that level itself.", "Through its 6 S, Na shares edges with 2 Na, 4 Y and 6 Pu, and corners with 6 Pu. Through its 6 S, Y shares edges with 4 Na, 2 Y and 6 Pu, and corners with 6 Pu. Through its 6 S, Pu1 shares edges with 4 Na, 2 Y and 6 Pu, and corners with 6 Y. Through its 6 S, Pu2 shares edges with 2 Na, 4 Y and 6 Pu, and corners with 6 Na."]}, "run_times": {"relaxation_and_ground_state": ["The learned potential PET-OMat, first guess at the structure, which DFT may not use (8 atoms): 9 s on 4 vCPUs (AMD EPYC).", "r²SCAN single point (8 atoms, 54 k-points, spin-polarised): 26 s on 4 vCPUs (Intel Xeon).", "r²SCAN single point, 20 runs (spin-polarised): from 19 s (8 atoms, 280 k-points, light settings) to 9.8 min (16 atoms, 252 k-points) on 16 vCPUs, summing to 34 min.", "r²SCAN relaxation, 3 runs (spin-polarised): from 2.2 min (8 atoms, 240 k-points, 6 steps) to 9.4 min (16 atoms, 120 k-points, 5 steps) on 16 vCPUs (Intel Xeon), summing to 15 min.", "r²SCAN single point with band energies (16 atoms, 240 k-points, bands at 192 k-points, spin-polarised): 2.4 min on 16 vCPUs (Intel Xeon).", "r²SCAN single point with density of states (16 atoms, 70 k-points, 560-point k-mesh for the density of states, spin-polarised): 43 s on 16 vCPUs (AMD EPYC).", "r²SCAN+SOC single point with density of states (16 atoms, 70 k-points, 560-point k-mesh for the density of states): 19 min on 16 vCPUs (Intel Xeon).", "Together these used 19 vCPU-hours."]}}